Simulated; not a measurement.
{"property": "binding of a point defect to a dislocation", "host": "GaAs", "host_structure": "zinc-blende", "dislocation": "30° Shockley partial", "burgers_vector": "1/6⟨112⟩, 2.31 Å long", "line": "⟨110⟩", "glide_plane": "{111}", "core": "As core", "form": "glide set, with its core atoms paired along the line", "defect": "Cu in place of Ga", "series": ["Substitutes for Ga, and its vacancy, at the 30° Shockley partial (As core) in GaAs, by defect", "Cu in place of Ga at the dislocations of GaAs, by dislocation"], "definition": "The defect's energy in the perfect crystal less that at its best place found at the core, each over the same cell without it, so that a positive value means attraction. The defect is defined by the atoms added and removed, and may take any shape. The main value has the Fermi level at the middle of each method's own gap, and on each side the charge that HSE06 makes stable there, among those found. The cores' own bands keep their filling.", "cell": "A periodic cell of 576 atoms, 16.0 Å long along the line, has two straight dislocations of opposite sign, joined by a ribbon of intrinsic stacking fault. Each lies 19 Å from the nearest other, and the cell was strained to cancel its mean stress, except along the line. The two cores are chemically unlike, and can carry opposite charges, which shifts each one's electrostatic potential. One dislocation takes the defect.", "method": "Plane-wave PAW DFT in our DFT code, at 0 K, with no vibrations or spin–orbit coupling. Every run has a cutoff of 330 eV (the middle of its fade, and below the program's default for many elements), with our DFT code's larger frozen core for As, and Gaussian smearing of 0.01 eV. r²SCAN relaxed the structures, at its own lattice. The values in HSE06 and a dielectric-dependent r²SCAN hybrid (8.6% exact exchange, which is 1/ε∞ in r²SCAN) are single points on those. Each supercell's energy follows our DFT code's search for lower electronic states, magnetic ones included. The reference is a perfect supercell of 576 atoms with the same length along the line. Forces are under 0.02 eV/Å, at the k-point (¼, ¼, ¼). Charged cells have Kumagai and Oba's correction, with r²SCAN's static permittivity (a mean of 13.7), and the two cells are aligned by the potential at the atoms farthest from the cores. A charge counts only where our own test finds its carriers bound to the defect, and not spread through the cell or along a core. A carrier that only a hybrid's own relaxation would trap is missed.", "search": "At the core the learned potential PET-MAD made 67 relaxations, from unlike sites and from random leaps. At each charge of the main search another learned potential relaxed 47 starts. DFT relaxed 22 structures: the lowest of those and some sites picked for their strain or bonding, and at other charges its own lowest and some with a bond opened. The perfect crystal was searched likewise, with 9 in DFT.", "known_errors": "This kind of calculation missed its small check against measurements. In Si, r²SCAN binds neutral O 44% and neutral B 90% more strongly than measured, and neutral Au 53% more weakly, though measurements average over sites. A weaker check of sites, mostly against images of nitride alloys, passed with 9 of 10: in eight cases in GaN, AlN and diamond (four from one experiment) r²SCAN puts the solute on the observed side of the core, as its size alone would, and in GaN it picks the dislocation that gathers more Al, but not the one that gathers more Mg. Binding energies in other hosts, and the charge levels, are unchecked. In 15 repeats, a cell with 1.8 times the atoms changed r²SCAN's binding by 0.025 eV (3%) on average, and by up to 0.08 eV (20%) for a charged dopant in GaAs. In 5, a longer line changed it by 0.016 eV (1%) on average. In 29 random cases, two searches from different seeds, one twice as wide and neither with exchanges of atoms, gave main values within 0.05 eV in 25. For a vacancy and an interstitial in SiC they differed by 0.6 and 0.7 eV (19 and 66%). In 6 cases the energy at some charge differed by over 0.1 eV, so the other charges and the levels are less sure. On 67 bindings in 14 semiconductors, r²SCAN in VASP differed by 0.024 eV (2%) on average, and at most by 0.18 eV (43%), for Cu in InP. That leaves out five in which VASP ended in another spin state, and those in which it gave no value. In 58 tests of r²SCAN, PBEsol and RPBE on small cells, these settings gave forces within 0.5% of those at 600 eV with the default cores.", "doubts": ["A charged defect's binding here includes the electrostatic potential of a charged line, which depends on the distance to the other core, and in a real crystal on its screening."], "charge": {"at_the_core": -2, "in_the_perfect_crystal": -2}, "binding_energy_eV": {"r²SCAN": 0.63, "HSE06": 0.69, "dielectric-dependent r²SCAN hybrid": 0.67}, "agreement": "All find attraction. They span 0.06 eV, or 9% of their mean size.", "by_charge": {"+3": {"r²SCAN at the core": "not calculated", "r²SCAN in the perfect crystal": "leaves holes in a band"}, "+2": {"r²SCAN at the core": "leaves holes in a band", "r²SCAN in the perfect crystal": "4 As at 2.35–2.38 Å, 0.0 μB, and metastable, as freeing carriers to a band gains 0.09 eV"}, "+1": {"r²SCAN at the core": "not calculated", "r²SCAN in the perfect crystal": "4 As at 2.36–2.38 Å, 1.0 μB"}, "0": {"r²SCAN at the core": "4 As at 2.40–2.43 Å, 0.0 μB", "r²SCAN in the perfect crystal": "4 As at 2.36–2.37 Å, 0.0 μB", "binding_eV": {"r²SCAN": 0.84, "HSE06": 0.96}}, "−1": {"r²SCAN at the core": "4 As at 2.39–2.43 Å, 1.0 μB", "r²SCAN in the perfect crystal": "4 As at 2.36–2.37 Å, 1.0 μB", "binding_eV": {"r²SCAN": 0.78, "HSE06": 0.88}}, "−2": {"r²SCAN at the core": "4 As at 2.38–2.40 Å, 0.0 μB", "r²SCAN in the perfect crystal": "4 As at 2.35 Å, 0.0 μB", "binding_eV": {"r²SCAN": 0.63, "HSE06": 0.69}}, "−3": {"r²SCAN at the core": "4 As at 2.38–2.40 Å, 1.0 μB, but not stable while the clean core is neutral, so the core itself may hold these carriers", "r²SCAN in the perfect crystal": "not calculated"}}, "charge_levels": {"about": "Transitions between the charges that count, in eV above the perfect crystal's valence edge, so with no shallow, hydrogen-like ones. HSE06 has only the charges that r²SCAN makes stable in or near its gap, at the core or in the crystal. The core's are given only within the window in which the clean core stays neutral, as judged by the clean array's bands and by opening a bond to trap two carriers.", "r²SCAN": {"crystal's_gap": 0.96, "in_the_perfect_crystal": {"+1/0": 0.01, "0/−1": 0.12, "−1/−2": 0.4}, "window": [0.1, 0.65], "at_the_core": {"0/−1": 0.18, "−1/−2": 0.54}, "binding_eV_with_the_Fermi_level_at_the_window's_ends": [0.84, 0.63]}, "HSE06": {"crystal's_gap": 1.36, "in_the_perfect_crystal": {"0/−1": 0.12, "−1/−2": 0.49}, "window": [0.12, 0.93], "at_the_core": {"0/−1": 0.19, "−1/−2": 0.68}, "binding_eV_with_the_Fermi_level_at_the_window's_ends": [0.95, 0.69]}}, "by_place": {"about": "r²SCAN's binding at each unlike place that it relaxed, with the charge 0 there and in the perfect crystal. It leaves out 3 where the defect didn't hold that charge or the other dislocation changed, which may be lower.", "columns": ["x from the core's middle (Å)", "y", "the clean site's volume (% over the crystal's)", "nearest atoms", "binding (eV)"], "rows": [[-2.2, 0.0, 8.0, "4 As at 2.40–2.43 Å", 0.84], [1.0, -6.7, -2.8, "4 As at 2.34–2.36 Å, with 2 μB, for 0 in the crystal", 0.21], [-8.3, -9.9, 0.0, "4 As at 2.35–2.37 Å", 0.1, "between the dislocations"]]}, "structures_in_r²SCAN": {"about": "Of the main states. Atoms are given in Å from the guest, with z along the line, and at the core y normal to {111}. The crystal's nearest neighbours are 2.45 Å apart. A Löwdin charge depends on its basis, and suits only a comparison of the two places.", "clean_core": {"period_ang": 8.02, "in_8.02_ang_of_line": {"rings_of_3_4_5_or_7_atoms": {"5": 3}, "atoms_without_their_four_usual_neighbours": {"As bonded to 1 As and 3 Ga": 2}}, "shortest_and_longest_bonds_ang": {"Ga–As": [2.4, 2.56], "As–As": [2.53, 2.53]}, "least_and_greatest_bond_angle_deg": [91, 124]}, "at_the_core": {"ang_from_the_core's_middle": 1.8, "side": "level with its middle", "clean_site's_Voronoi_volume_percent_over_the_crystal's": 8.4, "clean_site's_neighbours": {"As": 4}, "electron's_potential_energy_at_the_clean_site_over_the_far_atoms'_eV": -0.31, "nearest_atoms": "4 As at 2.38–2.40 Å", "ang_off_its_site": 0.05, "host_atoms_that_moved_over_0.3_bonds": 0, "Lowdin_charge_e": 0.73, "moment_added_to_the_cell_muB": 0.0, "charge_correction_eV": 0.21, "atoms": ["Cu 0.00 0.00 0.00", "As 1.32 -0.81 1.81", "As 1.11 -0.74 -1.98", "As -0.22 2.31 -0.58", "As -1.99 -0.91 0.99", "Ga -1.40 3.22 1.30", "Ga 0.21 0.00 3.78", "Ga 2.05 3.27 -0.47", "Ga -2.06 -3.28 0.40", "Ga 1.36 -3.16 -1.97", "Ga 3.56 0.01 1.82", "Ga 3.41 0.02 -2.19", "Ga 1.42 -3.22 2.06", "Ga 0.24 0.01 -4.14", "As -2.01 -0.98 3.52", "As -0.16 2.42 3.41", "Ga -4.19 0.02 0.72", "Ga -1.36 3.23 -2.59"]}, "in_the_perfect_crystal": {"nearest_atoms": "4 As at 2.35 Å", "ang_off_its_site": 0.0, "host_atoms_that_moved_over_0.3_bonds": 0, "Lowdin_charge_e": 0.74, "moment_added_to_the_cell_muB": 0.0, "charge_correction_eV": 0.22, "atoms": ["Cu 0.00 0.00 0.00", "As 1.11 -0.79 -1.92", "As 1.11 -0.78 1.92", "As 0.00 2.35 0.00", "As -2.22 -0.78 0.00", "Ga -1.12 3.26 -1.94", "Ga -3.45 -0.03 -1.94", "Ga 0.05 -0.03 -3.96", "Ga -2.33 -3.20 0.00", "Ga -1.12 3.26 1.94", "Ga 2.24 3.26 0.00", "Ga -3.45 -0.03 1.95", "Ga 0.05 -0.03 3.96", "Ga 1.17 -3.20 -2.02", "Ga 1.17 -3.20 2.02", "Ga 3.41 -0.03 2.02", "Ga 3.41 -0.03 -2.02"]}}, "run_times": ["r²SCAN relaxation of the host alone in the dipole's cell, with a search for lower electronic states, in our DFT code (576 atoms): 48 s on one H200.", "a search of a defect's sites and shapes, with the learned potential PET-MAD, 2 runs (576 atoms): 121 to 251 s each on 16 vCPUs (AMD EPYC, Intel Xeon).", "r²SCAN relaxation of the defect in the dipole's cell, with a search for lower electronic states, in our DFT code, 13 runs (576 atoms): 70 to 165 s each on one H100.", "r²SCAN relaxation of the defect in the dipole's cell, with a search for lower electronic states, in our DFT code, 9 runs (576 atoms): 70 to 345 s each on one H200.", "relaxations with a learned potential, and not DFT, 11 runs (576 atoms): 3 to 9 s each on one shared H100.", "HSE06 single point of the defect in the dipole's cell, with a search for lower electronic states, in our DFT code, 4 runs (576 atoms): 111 to 145 s each on one H200.", "HSE06 single point of the host alone in the dipole's cell, with a search for lower electronic states, in our DFT code (576 atoms): 93 s on one H100.", "r²SCAN relaxation of carriers that the clean core traps, in the dipole's cell, with a search for lower electronic states, in our DFT code (576 atoms): 52 s on one H200.", "r²SCAN relaxation of carriers that the clean core traps, in the dipole's cell, with a search for lower electronic states, in our DFT code (576 atoms): 54 s on one H100.", "HSE06 single point of carriers that the clean core traps, in the dipole's cell, with a search for lower electronic states, in our DFT code (576 atoms): 89 s on one H200.", "dielectric-dependent r²SCAN hybrid single point of the defect in the dipole's cell, with a search for lower electronic states, in our DFT code (576 atoms): 136 s on one H200.", "dielectric-dependent r²SCAN hybrid single point of the host alone in the dipole's cell, with a search for lower electronic states, in our DFT code (576 atoms): 113 s on one H200.", "r²SCAN relaxation of the host alone in the perfect supercell, with a search for lower electronic states, in our DFT code (576 atoms): 41 s on one H100.", "r²SCAN relaxation of the defect in the perfect supercell, with a search for lower electronic states, in our DFT code, 5 runs (576 atoms): 65 to 172 s each on one H200.", "r²SCAN relaxation of the defect in the perfect supercell, with a search for lower electronic states, in our DFT code, 4 runs (576 atoms): 64 to 210 s each on one H100.", "HSE06 single point of the defect in the perfect supercell, with a search for lower electronic states, in our DFT code, 2 runs (576 atoms): 793 to 1,177 s each on one H100.", "HSE06 single point of the host alone in the perfect supercell, with a search for lower electronic states, in our DFT code (576 atoms): 87 s on one H200.", "HSE06 single point of the defect in the perfect supercell, with a search for lower electronic states, in our DFT code, 3 runs (576 atoms): 114 to 195 s each on one H200.", "dielectric-dependent r²SCAN hybrid single point of the defect in the perfect supercell, with a search for lower electronic states, in our DFT code (576 atoms): 141 s on one H100.", "dielectric-dependent r²SCAN hybrid single point of the host alone in the perfect supercell, with a search for lower electronic states, in our DFT code (576 atoms): 114 s on one H200.", "HSE06 single point of the defect in the dipole's cell, with a search for lower electronic states, in our DFT code (576 atoms): 133 s on one H100."]}